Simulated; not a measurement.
{"formula": "Na2Sb4O7", "space_group": "C2/c", "property": "large polarons", "method": {"name": "r²SCAN, by Fröhlich's model and Feynman's solution of it, from the band masses, the Born charges and the vibrations at Γ", "program": "dft", "known_error": "In our tests on six simple semiconductors and halides, the electrons' coupling lay within 20% of the value that follows from measurements in five (listed by Devreese, arXiv:cond-mat/0004497) and was half of it in CuCl (whose measured phonon we took from memory), and holes, edges of d or f bands and compounds of Pb, Bi or Po weren't tested."}, "notes": ["Spin–orbit coupling is left out. Where an edge is made of the levels of Sb, other than s levels, it can change that carrier's mass severalfold, and the other values change with the mass.", "Masses are in electron masses, at the polar phonons' energy from each band edge, and α is the Fröhlich coupling. The model leaves out short-range forces, which can trap a carrier whatever its α.", "Here k is in the reciprocal vectors of the cell that is given.", "The remaining notes are on the crystal's structure and ground state.", "The gap in r²SCAN is typically 20 to 30% too narrow, by our tests."], "values": {"electron_frohlich_coupling": 4.01, "electron_polaron_binding_meV": 177, "electron_polaron_mass_m_e": 2.9, "hole_frohlich_coupling": 4.86, "hole_polaron_binding_meV": 218, "hole_polaron_mass_m_e": 6.7, "mean_longitudinal_polar_phonon_meV": 42}, "structure": {"cell": {"a": 11.259, "b": 16.712, "c": 5.688, "beta": 117}, "sites": [["Na", "8f", 0.0801, 0.0931, 0.0731], ["Sb", "8f", 0.1421, 0.2453, 0.682], ["Sb", "8f", 0.214, 0.4318, 0.2758], ["O", "4e", 0, 0.8044, 0.25], ["O", "8f", 0.1357, 0.1357, 0.4932], ["O", "8f", 0.2067, 0.3158, 0.0422], ["O", "8f", 0.1935, 0.0131, 0.8996]], "relaxed_in": "r²SCAN", "starting_structure": "a measured one from the Crystallography Open Database"}, "ground_state": {"method": "r²SCAN", "program": "dft", "energy_above_hull_meV_per_atom": 0, "magnetic_order": "none"}, "notes_on_the_results": {"notes": ["ε∞ is 3.72 and ε₀ is 14.8, and 1/ε∞ − 1/ε₀, as a mean over directions, is 0.199. The longitudinal polar modes that screen most lie between 13 and 87 meV. One mean stands for them only roughly.", "Electrons, at a point near k = (0.78, 0, −0.5): the conductivity mass is 1.1, and α uses ⟨√m⟩² = 1.1. Summed over the polar modes, α is 4.01, and with a mean phonon of 42 meV the length √(ħ/2mω) is 9.3 Å. The polaron is bound by 177 meV, and its mass is 2.9.", "Holes, at a point near k = (0, 0.67, 0): the conductivity mass is 1.8, and α uses ⟨√m⟩² = 1.6. Summed over the polar modes, α is 4.86, and with a mean phonon of 42 meV the length √(ħ/2mω) is 7.6 Å. The polaron is bound by 218 meV, and its mass is 6.7.", "Each band within 0.12 eV of an edge is calculated out to 0.4 Å⁻¹ from it, and interpolated smoothly between the calculated directions. The conductivity mass is from the carriers' mean squared speed in those bands, by Boltzmann's weights. Their kT is set to two fifths of the phonons' energy, so that a parabolic band's current would be carried at that energy.", "For the coupling and the range of masses, a band is taken as a parabola in each direction, which understates α and the polaron's mass where it flattens further out. Where it doesn't reach the phonons' energy, the parabola is fitted where it comes nearest to that, and is rough. In the coupling, a split-off band counts by its Boltzmann factor at 300 K, or is left out if it's over 0.04 eV away and flat in some direction. A polaron's mass is the conductivity mass times the factor that Feynman's whole solution gives for the ellipsoid that best fits its band."]}, "run_times": {"this_property": ["r²SCAN DFPT Γ-point phonons, permittivity and Born charges with their ground state (26 atoms, 24 k-points, further k-points of its own for the field's response): 2.4 min on 16 vCPUs (Intel Xeon).", "r²SCAN single point with band energies, 2 runs (26 atoms, 24 k-points, bands at 197 k-points): 30 to 56 s each on 16 vCPUs.", "r²SCAN single point with band energies, 2 runs (26 atoms, 24 k-points, bands at 1 k-point): 21 to 25 s each on 4 vCPUs (Intel Xeon).", "Together these used 65 vCPU-minutes."]}}